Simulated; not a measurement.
{"step": "NiF2* → NiF* + F*", "face": "δ-Ni₂Si(100)", "about": "Part of a network of reactions for the thermal atomic layer deposition of Ni2Si on itself. The slab was cut from the crystal at rev-vdW-DF2's lattice (a = 5.016, b = 3.715, c = 7.040 Å), and is 6.9 Å thick, with its lowest 44% of atoms held and Ni outermost. In rev-vdW-DF2 it had the lowest surface energy, by only 1 to 3%, of 57 endings of 9 low-index faces that aren't polar, each in its smallest cell, at chemical potentials midway between those of the film's equilibria with its two neighbouring solids. In rev-vdW-DF2's tests of this slab with Cl, CO and an adatom, a finer k-mesh than the energies' moved an energy of adsorption by up to 0.007 eV (0.5%), a wider cell (where the site was the same) by 0.009 eV (0.7%), and more held layers by 0.07 eV (5.0%), where the percentages are of those energies' mean size. The film is taken to be this form of the crystal, though it may grow in another, or be amorphous.", "method": "Plane-wave PAW DFT in our DFT code. rev-vdW-DF2 made the structures and vibrations, from starts that learned potentials proposed, and r²SCAN+rVV10, optB88-vdW and RPBE are single points on those structures. optB88-vdW is close kin to rev-vdW-DF2, so their agreement shows little, and RPBE has no dispersion, so it binds large fragments too weakly. A star marks what is adsorbed. Each fragment is alone in its cell on a clean face, where a film that grows is crowded and rough. Energies are electronic, with no zero-point energy unless they say so. The slab is Ni48Si24, with its lowest 32 atoms held, in a cell of 1.05 nm² by 22.5 Å, with a dipole correction. Its k-mesh is 2×2 shifted for structures and 3×3 for energies, which are extrapolated from a Gaussian smearing of 0.2 eV. Each energy had a search for lower electronic states. rev-vdW-DF2's also tested for a magnet, and the other methods have spin only where it found one. Wavenumbers are with the slab held still, so by the reduced mass the stretch of a bond to one of its atoms is too low, by up to about half where that atom is much the lighter. Reactants and products are each at their lowest found, and apart, from runs that aren't among those timed here. Atoms count as bonded within 1.22 times the sum of their covalent radii plus 0.1 Å, and hollows of different stacking aren't told apart.", "search": "The learned potential PET-MAD began 18 scans and 40 guesses with the bonds half made, and refined the lowest, which it also tried at 24 other places. Another learned potential climbed from 32 copies of the lowest tops. DFT tried 4 of the lowest paths, and a lower one may exist. Moves between sites and conformers are taken to be faster than the step. One calculator jumped between all these structures, which is the likely cause of any warning on its trajectory's energy.", "known_errors": ["Against 15 barriers of small molecules on Ru, Rh, Ir and NiAl, derived from measurements (three are those of functionals that match molecular beams, one of them RPBE), the mean absolute error was 0.41 eV (46% of the mean size) in rev-vdW-DF2, 0.50 (55%) in r²SCAN+rVV10, 0.35 (39%) in optB88-vdW and 0.16 (18%) in RPBE. On average rev-vdW-DF2 put the 7 from the gas 0.56 eV (77%) too low, the 5 splittings on the surface 0.29 eV (31%) too low and the 3 recombinations 0.28 eV (22%) too high. In rev-vdW-DF2, 29 differences between them of over 0.2 eV (0.87 on average) were 58% off, and 86% had the right sign. So rev-vdW-DF2 missed our pass mark (0.2 eV and 25%, with differences under 50% off and 85% right in sign). RPBE met it. Trends between faces are barely tested. No measured case had a halogen, a precursor or a large ligand, or was on Mo or a silicide.", "In all 26 whole reactions that were checked against tabulated enthalpies (of metal halides, carbonyls and RuO₄), all four methods put the way from the gaseous precursor to the film too far uphill, by a mean 1.6 to 1.9 eV a molecule (47% to 57% of the mean size). Their spread doesn't show this error, and how it's shared among the steps is unknown.", "A random 162 steps were searched again on PET-MAD alone, about three times as hard and from another seed. In rev-vdW-DF2 its top was over 0.1 eV lower (about 14% of a typical barrier) in 24, and that much higher in 11. Only 10 of the lower ones were converged saddles that lead to the products, and those were at most 0.5 eV lower.", "As a test of the program alone, VASP made r²SCAN+rVV10 single points on the same structures for 1099 steps of smaller fragments without spin. Its barriers differed from our DFT code's by a mean 0.004 eV (0.6% of their mean size), and by at most 0.03."], "outcome": "On the lowest proposed path DFT found no saddle, and its start relaxed straight to the products. The top is no stationary point: DFT relaxed it with its reacting coordinates held where PET-MAD's path was highest, and with springs on any other bond within the adsorbate that was about to part.", "top_above_the_reactants_eV": {"r²SCAN+rVV10": -0.17, "optB88-vdW": -0.03}, "reaction_energy_eV": {"rev-vdW-DF2": -0.61, "r²SCAN+rVV10": -0.54, "optB88-vdW": -0.64, "RPBE": -0.65, "range": "0.11 eV, 18% of their mean size (0.10 eV without RPBE)", "signs": "agree"}, "rates": {"about": "By transition-state theory, at kT/h over the highest in free energy of the top and the two sides, with no tunnelling, diffusion or count of equivalent paths. Where two fragments meet, a constant is per site, and is to be multiplied by both coverages. The adsorbate's atoms vibrate harmonically on a rigid slab, with imaginary modes and those under 50 cm⁻¹ raised to that, which understates the entropy of what is loosely bound.", "°C": [200, 300, 400], "forward": {"rev-vdW-DF2_zero_point_change_to_the_top_eV": 0.0, "rev-vdW-DF2_prefactor_over_the_top_at_300_°C_per_s": "2.4e+12", "log10_rate_constant_per_s": {"rev-vdW-DF2": [12.3, 12.3, 12.3], "r²SCAN+rVV10": [13.0, 13.1, 13.1], "optB88-vdW": [12.6, 12.6, 12.6], "RPBE": [12.2, 12.2, 12.3], "range": [0.8, 0.9, 0.8], "range_without_RPBE": [0.7, 0.8, 0.8]}}, "backward": {"rev-vdW-DF2_zero_point_change_to_the_top_eV": 0.0, "rev-vdW-DF2_prefactor_over_the_top_at_300_°C_per_s": "1.3e+12", "log10_rate_constant_per_s": {"rev-vdW-DF2": [5.5, 6.6, 7.4], "r²SCAN+rVV10": [6.9, 8.0, 8.8], "optB88-vdW": [5.5, 6.7, 7.5], "RPBE": [5.0, 6.2, 7.1], "range": [1.9, 1.8, 1.7], "range_without_RPBE": [1.4, 1.4, 1.4]}}}, "in_rev-vdW-DF2": {"apart": {"NiF2*": "Ni to 4 Ni and 2 Si; F to 1 Ni (×2)", "NiF*": "Ni to 3 Ni and 2 Si; F to 1 Ni", "F*": "F to 1 Si"}, "along_the_path": {"top": {"eV_against_the_top_on_the_structures_mesh": 0.0, "parting_Ni1–F3_Å": 3.1, "bonded": "Ni to 3 Ni and 2 Si; F to 1 Ni; F to 1 Si"}, "after": {"eV_against_the_top_on_the_structures_mesh": -0.37, "parting_Ni1–F3_Å": 3.16, "bonded": "Ni to 3 Ni and 2 Si; F to 1 Ni; F to 1 Si"}}, "at_the_top": {"bonds_to_the_slab_Å": {"Ni1–Ni(s)": [2.29, 2.4, 2.41], "Ni1–Si(s)": [2.41, 2.81], "F2–Ni(s)": [1.97], "F3–Si(s)": [1.67]}, "own_bonds_Å": {"Ni1–F2": 1.89}, "bader_charge_e": -1.21, "bader_charges_e": {"Ni1": 0.28, "F2": -0.65, "F3": -0.85}, "work_function_eV": {"clean": 4.95, "with_it": 5.4}, "d_band_centre_of_the_bonded_atoms_when_clean_eV": -1.52, "moment_of_the_cell_μB": 0.7, "largest_move_of_a_slab_atom_Å": 0.24, "wavenumbers_cm-1": "41 104 125 151 162 188 254 460 544", "structure_Å": "Ni1 0.00 0.00 1.08; F2 1.43 -0.82 2.00; F3 -0.11 -3.10 0.95; Ni(s) -0.14 -0.38 -1.29; Si(s) 1.29 1.28 -0.51; Si(s) -2.30 0.04 -0.53; Ni(s) -0.95 1.78 0.00; Ni(s) 2.01 -0.91 0.12; Si(s) 0.36 -2.52 -0.54"}}, "notes": ["In r²SCAN+rVV10 the top lies below the reactants or the products, so the barrier is only the rise to the higher of those."], "doubts": ["Some of these results are doubtful; see the notes after them."], "notes_on_the_results": {"doubts": ["NiF2* has a pose 0.28 eV lower in rev-vdW-DF2 that counts as broken, though its Ni–F distance is only 2.42 Å, so its energy depends on where a bond is taken to end.", "The top has a moment in r²SCAN+rVV10 that differs from rev-vdW-DF2's by over 2 μB, so that energy may include the slab's own magnetism."]}, "run_times": ["a search for a fragment's poses with the learned potential PET-MAD (75 atoms): 376 s on 16 vCPUs (AMD EPYC).", "a search for a step's saddles with the learned potential PET-MAD (75 atoms): 1,088 s on 16 vCPUs (AMD EPYC).", "rev-vdW-DF2 search for a saddle and its ends in our DFT code, with the learned potential PET-MAD choosing the steps, 2 runs (75 atoms): 431 to 4,258 s each on 16 vCPUs (AMD EPYC, Intel Xeon).", "rev-vdW-DF2 relaxation of a slab in our DFT code (72 atoms): 23 s on 16 vCPUs (AMD EPYC).", "rev-vdW-DF2 single point on a slab in our DFT code, with a search for lower electronic states, 3 runs (72 to 75 atoms): 21 to 244 s each on 16 vCPUs (AMD EPYC).", "r²SCAN+rVV10 single point on a slab in our DFT code, with a search for lower electronic states, 2 runs (72 to 75 atoms): 89 to 1,122 s each on 16 vCPUs (AMD EPYC).", "optB88-vdW single point on a slab in our DFT code, with a search for lower electronic states, 2 runs (72 to 75 atoms): 32 to 249 s each on 16 vCPUs (AMD EPYC).", "RPBE single point on a slab in our DFT code, with a search for lower electronic states, 2 runs (72 to 75 atoms): 26 to 375 s each on 16 vCPUs (AMD EPYC, Intel Xeon).", "searches for saddles and their ends with a learned potential, and not DFT (75 atoms): 20 s on one shared H100.", "rev-vdW-DF2 force constants of an adsorbate by finite differences in our DFT code (75 atoms): 1,414 s on 16 vCPUs (Intel Xeon)."]}